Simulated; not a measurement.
{"formula": "Ga2Si2O7", "space_group": "P2_1/c", "property": "point defect", "of": {"defect": "Sn on Ga's site"}, "method": {"name": "r²SCAN supercell at one k-point, searched from several starting structures in PBEsol, corrected for its size, and set against HSE06's band edges", "program": "VASP 6.6.1, with our DFT code for the band edges and the permittivity, and pydefect 0.10.1 for the correction"}, "notes": ["Charges from +1 to −1 were calculated, in a supercell of 88 atoms whose images lie 9.9 Å apart. There, at one mean-value k-point, away from Γ, VASP relaxed eleven defect structures with PBEsol, and then, with r²SCAN, the best at each charge that the defect held. A relaxation stops, often at its first step in the second functional, once it is predicted to gain under 4 meV more in the first or 8 meV in the second, and that gain is counted. One that runs out of steps may have up to 50 meV left. The size correction (after Kumagai and Oba) uses a static permittivity of 6.6 to 10.4 by axis.", "The remaining notes are on the crystal's structure and ground state.", "The gap in r²SCAN is typically 20 to 30% too narrow, by our tests."], "caution": "Some of these results are doubtful; see the notes after them.", "structure": {"cell": {"a": 4.74, "b": 9.414, "c": 5.525, "beta": 102.31}, "sites": [["Ga", "4e", 0.3486, 0.1823, 0.6462], ["Si", "4e", 0.152, 0.6014, 0.3321], ["O", "2a", 0, 0, 0], ["O", "4e", 0.1029, 0.2091, 0.3102], ["O", "4e", 0.2991, 0.5085, 0.1506], ["O", "4e", 0.4044, 0.7018, 0.502]], "relaxed_in": "r²SCAN", "starting_structure": "a calculated one from the Alexandria database"}, "values": {"host_band_gap_eV": 5.83, "stable_charges": [1, 0, -1], "transition_levels": [{"charges": "+1/0", "above_valence_band_eV": 4.43, "below_conduction_band_eV": 1.4}, {"charges": "0/-1", "above_valence_band_eV": 4.47, "below_conduction_band_eV": 1.36}], "formation_energy_with_fermi_level_at_valence_band_top_eV": {"+1": -2.69, "0": 1.74, "-1": 6.21}, "formation_energy_with_fermi_level_in_mid_gap_eV": 0.23, "growth_for_these_energies": {"favours_the_defect": "most", "chemical_potentials_from_elements_at_0_K_eV": {"Sn": 0.0, "Ga": -1.01}, "in_equilibrium_with": ["the phases into which the crystal would decompose, in its place", "elemental Sn", "solid Ga₂O₃ from the Materials Project", "solid SnO₂ from the Materials Project"]}, "unpaired_electrons": {"+1": 0, "0": 1, "-1": 0}, "capture_of_a_carrier": {"charge_before": 0, "captures": "hole", "zero_phonon_line_eV": 4.43, "relaxation_energy_eV": 1.59, "mean_phonon_energy_meV": 67, "huang_rhys_factor": 23.7, "classical_barrier_to_nonradiative_capture_eV": 1.26, "emission_peak_if_radiative_eV": 2.83, "emission_width_at_300_K_eV": 0.83}}, "ground_state": {"method": "r²SCAN", "program": "our DFT code", "energy_above_hull_meV_per_atom": 32, "magnetic_order": "none"}, "notes_on_the_results": {"notes": ["Aligned by the mean electrostatic potential, HSE06's valence-band top lies 0.87 eV below r²SCAN's, and its conduction-band bottom 0.35 eV above r²SCAN's, whose gap is 4.61 eV with the supercell's settings. Unless it is said below, a deep level stays put while those edges move, so its depth changes by that edge's shift.", "At a charge of +1, it has 5 O at 1.94 to 2.09 Å, where Ga had 5 O at 1.81 to 2.05 Å. At a charge of 0, with one unpaired electron and 45% of the atoms' spin on one Sn, it has 5 O at 2.04 to 2.25 Å, where Ga had 5 O at 1.81 to 2.05 Å, and lies 0.4 Å off the site. At a charge of −1, it has 6 O at 2.24 to 2.58 Å, where Ga had 5 O at 1.81 to 2.05 Å, and lies 0.5 Å off the site, and 2 O atoms have moved 0.7 Å away from the defect's site.", "These energies put the crystal 32 meV per atom above its competing phases of other formulas, so it is taken as level with them, which narrows the chemical potentials' range or fixes them.", "At a charge of 0 the defect can capture a hole from the valence-band top, which frees 4.43 eV. The atoms then move, by 3.6 amu^½ Å in mass-weighted distance, and give 1.59 eV to phonons, so the emission peaks at 2.83 eV. Of that relaxation, 0.39 eV is the correction for the cell's size, mostly for the ions' polarisation beyond it. The motion and its forces are only those within the cell. By the forces that set off that motion, the phonons' mean energy is 67 meV, and so the Huang–Rhys factor is 24. That makes the band 0.77 eV wide at half its height in the cold, and 0.83 eV at 300 K. The two states' parabolas cross 1.3 eV up, which is the classical barrier to capture without light. Any error in HSE06's gap passes into these energies. Stiff modes rule the phonons' mean energy, so the Huang–Rhys factor is a lower bound. The hole is taken from its band's edge, though by this method it first traps itself in this crystal, by 1.10 eV, which would lower the zero-phonon line by as much. In our tests in GaN, this method's emission peaks were 0.15 to 0.9 eV too low.", "O₂ is taken as no richer than at 1000 K and 1 bar, and all else is at 0 K. With the Fermi level less than 2.69 eV above the valence-band top its energy is below zero, so it would form until it had pushed the Fermi level back.", "The charge 0 is stable by only 0.02 eV, which is within this method's error, so it may not be stable at all. Only the nearest neighbours are listed, so longer bonds may be left out. HSE06 often makes so wide a gap too narrow, by a few tenths of an eV or, in the widest, by over 2 eV, so levels may lie further from one edge or both than is given, and one just inside the true gap may be missed. The edges' error also passes into the formation energies of charged states, and of those with a shallow or localised carrier.", "The remaining notes are on the crystal's structure and ground state.", "Learned potentials relaxed some other structures of this formula and put them higher, and DFT didn't calculate them, so one may still be lower."], "on_the_method": {"known_error": "Twenty donors' levels were 0.15 eV from measured ones on average, but the seven deeper than 0.1 eV were 0.4 off and the worst 1.4; formation energies were 0.5 eV off for Schottky and Frenkel pairs, nearly all in halides, and a like calculation of neutral oxygen vacancies was 0.8 eV off."}}, "run_times": {"this_property": ["Our DFT code, r²SCAN single point (22 atoms, 40 k-points): 8 s on 4 vCPUs (Intel Xeon 6975P-C).", "Our DFT code, HSE06 single point with band energies (22 atoms, 24 k-points, bands at 3 k-points): 76 s on 16 vCPUs (AMD EPYC).", "Our DFT code, r²SCAN single point with band energies (22 atoms, 90 k-points, bands at 4 k-points): 5 s on 16 vCPUs (AMD EPYC).", "Our DFT code, r²SCAN DFPT Γ-point phonons, permittivity and Born charges with their ground state (22 atoms, 40 k-points, further k-points of its own for the field's response): 28 s on 16 vCPUs (AMD EPYC).", "pydefect, finite-size charge corrections, 12 runs: 2 to 3 s each on 4 vCPUs (AMD EPYC), summing to 32 s.", "Its runs, timed or not, include those on the perfect crystal, and any on an element, but not those behind its hull of competing phases."]}}